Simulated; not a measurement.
{"formula": "MgGa2GeN4", "space_group": "I-42m", "property": "point defect", "of": {"defect": "Li on Mg's site"}, "method": {"name": "r²SCAN supercell at one k-point, searched from several starting structures in PBEsol, corrected for its size, and set against HSE06's band edges", "program": "VASP 6.6.1, with our DFT code for the band edges and the permittivity, and pydefect 0.10.1 for the correction", "known_error": "Twenty-four acceptors' levels were 0.26 eV from measured ones on average, and mostly too deep, and localised holes were up to 0.8 eV too deep; formation energies were 0.5 eV off for Schottky and Frenkel pairs, nearly all in halides, and a like calculation of neutral oxygen vacancies was 0.8 eV off."}, "notes": ["Charges from +1 to −1 were calculated, in a supercell of 80 atoms whose images lie 9.9 Å apart. There, at one mean-value k-point, away from Γ, VASP relaxed ten defect structures with PBEsol, and then, with r²SCAN, the best at each charge that the defect held. A relaxation stops, often at its first step in the second functional, once it is predicted to gain under 4 meV more in the first or 8 meV in the second, and that gain is counted. One that runs out of steps may have up to 50 meV left. The size correction (after Kumagai and Oba) uses a static permittivity of 9.1 to 9.7 by axis.", "N₂ is taken as no richer than at 1000 K and 1 bar, and all else is at 0 K.", "The remaining notes are on the crystal's structure and ground state.", "The gap in r²SCAN is typically 20 to 30% too narrow, by our tests."], "caution": "Some of these results are doubtful; see the notes after them.", "values": {"host_band_gap_eV": 3.43, "stable_charges": [0, -1], "further_charges_may_be_stable": true, "transition_levels": [{"charges": "0/-1", "above_valence_band_eV": 0.9, "below_conduction_band_eV": 2.53, "kind": "hole localised at the defect"}], "formation_energy_with_fermi_level_at_valence_band_top_eV": {"0": 2.58, "-1": 3.48}, "formation_energy_with_fermi_level_in_mid_gap_eV": 1.77, "growth_for_these_energies": {"favours_the_defect": "most", "chemical_potentials_from_elements_at_0_K_eV": {"Li": -0.68, "Mg": -0.85}, "in_equilibrium_with": ["the phases into which the crystal would decompose, in its place", "N₂ gas at 1000 K and 1 bar", "solid GaN from the Materials Project", "solid MgGeN₂ from the Materials Project", "solid LiGaGe (structure by analogy)"]}, "unpaired_electrons": {"0": 1, "-1": 0}, "capture_of_a_carrier": {"charge_before": 0, "captures": "electron", "zero_phonon_line_eV": 2.53, "relaxation_energy_eV": 0.69, "mean_phonon_energy_meV": 59, "huang_rhys_factor": 11.8, "classical_barrier_to_nonradiative_capture_eV": 1.23, "emission_peak_if_radiative_eV": 1.84, "emission_width_at_300_K_eV": 0.53}}, "structure": {"cell": {"a": 4.574, "c": 8.815}, "sites": [["Mg", "2a", 0, 0, 0], ["Ga", "4d", 0, 0.5, 0.25], ["Ge", "2b", 0, 0, 0.5], ["N", "8i", 0.2319, 0.2319, 0.3742]], "relaxed_in": "r²SCAN", "starting_structure": "a calculated one from the Alexandria database"}, "ground_state": {"method": "r²SCAN", "program": "our DFT code", "energy_above_hull_meV_per_atom": 24, "magnetic_order": "none"}, "notes_on_the_results": {"notes": ["Aligned by the mean electrostatic potential, HSE06's valence-band top lies 0.57 eV below r²SCAN's, and its conduction-band bottom 0.24 eV above r²SCAN's, whose gap is 2.62 eV with the supercell's settings. Unless it is said below, a deep level stays put while those edges move, so its depth changes by that edge's shift.", "At the level (0/−1) the hole is localised on a single N (one with 2 Ga, 1 Ge and 1 Li neighbours). Its energy is taken from the orbital that it empties, in the distorted cell with that orbital filled, since r²SCAN would spread it out, and moves with the valence-band top from r²SCAN to HSE06. It isn't known whether the defect can turn positive, since no starting structure put a second hole into the first one's distortion.", "At a charge of −1, it has 4 N at 2.02 to 2.05 Å, where Mg had 4 N at 2.06 Å. At a charge of 0 the defect has the localised hole. 58% of its orbital is on one N, with 11% on another N nearby. The first N's bond to Ge, of 1.85 Å, lengthens by 0.04 Å, its 2 bonds to Ga, of 1.93 Å, lengthen by 0.05 Å, and its bond to Li, of 2.03 Å, lengthens by 0.33 Å. The N moves 0.20 Å relative to those neighbours.", "These energies put the crystal 24 meV per atom above its competing phases of other formulas, which is within the functional's error, so it is taken as level with them, which narrows the chemical potentials' range or fixes them.", "At a charge of 0 the defect can capture an electron from the conduction-band bottom, which frees 2.53 eV. The atoms then move, by 1.6 amu^½ Å in mass-weighted distance, and give 0.69 eV to phonons, so the emission peaks at 1.84 eV. Of that relaxation, 0.17 eV is the correction for the cell's size, mostly for the ions' polarisation beyond it. The motion and its forces are only those within the cell. By the forces that set off that motion, the phonons' mean energy is 59 meV, and so the Huang–Rhys factor is 12. That makes the band 0.47 eV wide at half its height in the cold, and 0.53 eV at 300 K. The two states' parabolas cross 1.2 eV up, which is the classical barrier to capture without light. Any error in HSE06's gap passes into these energies. Stiff modes rule the phonons' mean energy, so the Huang–Rhys factor is a lower bound. In our tests in GaN, this method's emission peaks were 0.15 to 0.9 eV too low.", "With the Fermi level at the valence-band top, the formation energy is 3.72 eV at a charge of +1. By these runs that charge is never stable, and in a larger cell the defect may not keep it.", "Only the nearest neighbours are listed, so longer bonds may be left out. HSE06 often makes so wide a gap too narrow, by a few tenths of an eV or, in the widest, by over 2 eV, so levels may lie further from one edge or both than is given, and one just inside the true gap may be missed. The edges' error also passes into the formation energies of charged states, and of those with a shallow or localised carrier."]}, "run_times": {"this_property": ["Our DFT code, r²SCAN single point (8 atoms, 5×5×5 k-mesh): 6 s on 4 vCPUs (AMD EPYC).", "Our DFT code, HSE06 single point with band energies (8 atoms, 5×5×5 k-mesh, bands at 1 k-point): 22 s on 16 vCPUs (AMD EPYC).", "Our DFT code, r²SCAN single point with band energies (8 atoms, 245 k-points, bands at 4 k-points): 7 s on 4 vCPUs (AMD EPYC).", "Our DFT code, r²SCAN DFPT Γ-point phonons, permittivity and Born charges with their ground state (8 atoms, 147 k-points, further k-points of its own for the field's response): 18 s on 16 vCPUs (AMD EPYC).", "pydefect, finite-size charge corrections, 12 runs: 2 to 3 s each on 4 vCPUs (AMD EPYC), summing to 34 s.", "Its runs, timed or not, include those on the perfect crystal, and any on an element, but not those behind its hull of competing phases."]}}